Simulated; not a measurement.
{"material": "Li(110) on VC(110) (rock salt structure)", "family": "metal films on conducting carbides and nitrides", "design": {"metal": "Li(110)", "substrate": "VC(110)"}, "interface": "Li(110) on VC(110) (rock salt structure)", "metal_structure": "bcc", "model": "A clean film on a clean face, at 0 K. It is strained to a common cell with at least six of its atoms to a layer, and never to a smaller one or a multiple of that, even where the two lattices match, so it usually meets the face at many different sites. The work of adhesion is the work to part them, or twice the metal's surface energy if that is less. The contact angle follows from it by the Young–Dupré equation.", "method": "r²SCAN+rVV10 with PAW, in the DFT code. The learned potential PET-MAD searched for the face's reconstruction and the film's placing, and DFT relaxed the lowest that it found, with the ceramic's lower half held and the film's outer layers rigid. There is no dipole correction. The film was laid on two reconstructions. The first is from a search of the face's smallest cell, and the second is the lowest that fits this cell from further searches, of larger cells too. The work is counted from the more stable interface, which is the first, to the lower of the two bare slabs and of the two free films. The structures, the distances and the work before the sides relax are that interface's. The ceramic's surface energy is that of the lowest reconstruction that PET-MAD found in short searches of the face's smallest cell and of larger ones, by r²SCAN+rVV10, with its own PAW datasets and a smooth cutoff centred on 390 eV. It was relaxed on the slab's top, and the underside's share was taken off, so that the value is for a slab with it on both faces. A longer search might lower it. Each material's crystal, the ceramic's surface energy and the metal's were calculated once beforehand, and aren't among this design's timed runs. The crystals are from the DFT code, and a surface energy whose method isn't given above is from the DFT code.", "check_against_measurements": {"summary": "The work of adhesion was compared with published wetting, mostly read at second hand (Samsonov 1980, Xiao 1996, Nicholas 1998, Frage 2002, and others). Nearly all is of liquid drops, whose works were divided by 0.78, the median ratio of the liquids' measured tensions to the calculated surface energies. Only six pairs on these crystals were scored, too few for a verdict. Changes between Ag, Cu, Co and Ni on TiN were 0.89 J/m² off, against 1.68 for predicting none. The one change of substrate was 2.7 J/m² off, against a single doubtful angle for Co on ZrN, so the least change is supported only for a change of metal. On TiN and TiC, Ag, Cu, Co and Sn came out 0.5 to 1.2 J/m² too high. Pairs that reacted in the laboratory or were disputed were left out, though some are allowed here, such as Co on TiC. The angle was not scored, and the height is unchecked. Those six are all on the rock salt structure. Two that were found later, Cu on Mo₂C and Ag on Ti₂SnC, were missed by 0.1 and 0.2 J/m². The second was calculated to wet fully, so its value is just twice silver's surface energy. The other structures are unchecked, as are films of Sb, Bi and compounds.", "properties": {"work of adhesion": {"bar": "missed, with an error in a change of 1.30 J/m² where at most 0.45 was allowed, on 4 independent changes where 8 were needed", "least_change_taken_as_resolved": "1.5 J/m²"}}}, "caution": "Some of these results are doubtful; see the notes after them.", "work_of_adhesion_J_per_m2": 1.1, "work_to_part_J_per_m2": 2.67, "work_to_part_before_sides_relax_J_per_m2": 3.29, "work_to_part_by_PET_MAD_J_per_m2": null, "given_back_as_sides_relax_J_per_m2": null, "contact_angle_degrees": 0, "metal_surface_energy_J_per_m2": 0.55, "ceramic_surface_energy_mean_of_both_faces_J_per_m2": 3.3, "first_layer_above_highest_ceramic_atom_angstrom": 1.66, "first_layer_to_nearest_ceramic_atom": {"Li–C": {"least_angstrom": 2.01, "mean_angstrom": 2.33, "film_atoms": 11, "film_atoms_near_the_least": 8, "near_means_within_angstrom": 0.35}, "Li–V": {"least_angstrom": 2.62, "mean_angstrom": 2.84, "film_atoms": 11, "film_atoms_near_the_least": 11, "near_means_within_angstrom": 0.35}}, "in_the_top_angstrom_of_a_cell_of_the_bare_face": "1 C and 1 V, for the reconstruction under the film", "area_angstrom2": 96.9, "film_principal_strains": [0.0159, 0.0159], "angle_as_laid_between_film_shortest_in_plane_bond_and_face_shortest_repeat_degrees": 29.5, "k_mesh": [4, 2, 1], "structure_relaxed_by_PET_MAD": {"cell_angstrom": [[5.852, 0.0, 0.0], [0.0, 16.553, 0.0], [0.0, 0.0, 27.555]], "elements": ["C", "C", "C", "C", "C", "C", "C", "C", "V", "V", "V", "V", "V", "V", "V", "V", "C", "C", "C", "C", "C", "C", "C", "C", "V", "V", "V", "V", "V", "V", "V", "V", "C", "C", "C", "C", "C", "C", "C", "C", "V", "V", "V", "V", "V", "V", "V", "V", "C", "C", "C", "C", "C", "C", "C", "C", "V", "V", "V", "V", "V", "V", "V", "V", "C", "C", "C", "C", "C", "C", "C", "C", "V", "V", "V", "V", "V", "V", "V", "V", "C", "C", "C", "C", "C", "C", "C", "C", "V", "V", "V", "V", "V", "V", "V", "V", "Li", "Li", "Li", "Li", "Li", "Li", "Li", "Li", "Li", "Li", "Li", "Li", "Li", "Li", "Li", "Li", "Li", "Li", "Li", "Li", "Li", "Li", "Li", "Li", "Li", "Li", "Li", "Li", "Li", "Li", "Li", "Li", "Li", "Li", "Li", "Li", "Li", "Li", "Li", "Li", "Li", "Li", "Li", "Li"], "positions_angstrom": [[0.002, 2.072, 5.5], [0.002, 6.21, 5.5], [0.002, 10.349, 5.5], [0.002, 14.487, 5.5], [2.928, 2.072, 5.5], [2.928, 6.21, 5.5], [2.928, 10.349, 5.5], [2.928, 14.487, 5.5], [0.001, 0.001, 5.727], [0.001, 4.139, 5.727], [0.001, 8.277, 5.727], [0.001, 12.416, 5.727], [2.927, 0.001, 5.727], [2.927, 4.139, 5.727], [2.927, 8.277, 5.727], [2.927, 12.416, 5.727], [1.464, 0.001, 6.979], [1.464, 4.14, 6.979], [1.464, 8.278, 6.979], [1.464, 12.416, 6.979], [4.39, 0.001, 6.979], [4.39, 4.14, 6.979], [4.39, 8.278, 6.979], [4.39, 12.416, 6.979], [1.464, 2.07, 6.954], [1.464, 6.209, 6.954], [1.464, 10.347, 6.954], [1.464, 14.485, 6.954], [4.39, 2.07, 6.954], [4.39, 6.209, 6.954], [4.39, 10.347, 6.954], [4.39, 14.485, 6.954], [0.0, 2.069, 8.469], [0.0, 6.207, 8.469], [0.0, 10.346, 8.469], [0.0, 14.484, 8.469], [2.926, 2.069, 8.469], [2.926, 6.207, 8.469], [2.926, 10.346, 8.469], [2.926, 14.484, 8.469], [0.0, 0.0, 8.469], [0.0, 4.138, 8.469], [0.0, 8.277, 8.469], [0.0, 12.415, 8.469], [2.926, 0.0, 8.469], [2.926, 4.138, 8.469], [2.926, 8.277, 8.469], [2.926, 12.415, 8.469], [1.462, -0.003, 9.927], [1.465, 4.138, 9.932], [1.465, 8.275, 9.929], [1.462, 12.413, 9.931], [4.388, -0.003, 9.927], [4.391, 4.138, 9.932], [4.391, 8.278, 9.93], [4.388, 12.411, 9.932], [1.462, 2.071, 9.915], [1.464, 6.205, 9.913], [1.462, 10.346, 9.911], [1.46, 14.481, 9.911], [4.389, 2.07, 9.916], [4.39, 6.206, 9.908], [4.388, 10.346, 9.922], [4.386, 14.48, 9.908], [-0.001, 2.066, 11.422], [0.007, 6.208, 11.424], [-0.019, 10.343, 11.433], [-0.003, 14.478, 11.424], [2.926, 2.066, 11.422], [2.927, 6.208, 11.423], [2.945, 10.344, 11.434], [2.92, 14.478, 11.425], [-0.005, -0.005, 11.444], [0.002, 4.14, 11.456], [-0.003, 8.278, 11.447], [-0.01, 12.411, 11.455], [2.918, -0.006, 11.446], [2.924, 4.139, 11.455], [2.93, 8.278, 11.45], [2.925, 12.412, 11.452], [1.455, -0.018, 12.917], [1.47, 4.131, 12.946], [1.469, 8.286, 12.934], [1.456, 12.392, 12.943], [4.382, -0.01, 12.92], [4.395, 4.132, 12.935], [4.394, 8.257, 12.925], [4.383, 12.426, 12.928], [1.46, 2.063, 12.67], [1.469, 6.219, 12.692], [1.462, 10.344, 12.64], [1.453, 14.48, 12.689], [4.386, 2.065, 12.674], [4.393, 6.217, 12.676], [4.387, 10.348, 12.737], [4.382, 14.484, 12.679], [8.765, 16.415, 14.309], [5.821, 12.56, 14.333], [8.78, 12.562, 14.324], [7.324, 18.816, 15.269], [5.831, 16.426, 14.312], [5.851, 20.942, 14.301], [4.396, 18.759, 15.3], [5.848, 24.706, 14.319], [8.806, 20.925, 14.304], [7.328, 26.93, 15.19], [8.802, 24.701, 14.327], [10.054, 13.902, 16.812], [7.168, 12.03, 17.383], [4.386, 10.366, 16.516], [9.176, 16.843, 17.298], [7.044, 14.844, 16.58], [8.63, 19.82, 17.455], [6.084, 17.654, 17.411], [7.6, 22.521, 16.486], [5.512, 20.626, 17.325], [7.407, 25.291, 17.39], [4.587, 23.493, 16.842], [8.157, 14.235, 19.599], [5.497, 12.73, 19.599], [8.689, 11.226, 19.599], [7.625, 17.245, 19.599], [4.965, 15.74, 19.599], [7.093, 20.255, 19.599], [4.433, 18.75, 19.599], [6.561, 23.264, 19.599], [9.753, 21.76, 19.599], [6.029, 26.274, 19.599], [9.221, 24.769, 19.599], [9.753, 13.483, 22.055], [7.093, 11.978, 22.055], [4.433, 10.473, 22.055], [9.221, 16.493, 22.055], [6.561, 14.988, 22.055], [8.689, 19.502, 22.055], [6.029, 17.997, 22.055], [8.157, 22.512, 22.055], [5.497, 21.007, 22.055], [7.625, 25.522, 22.055], [4.965, 24.017, 22.055]]}, "structure_relaxed_by_DFT": {"cell_angstrom": [[5.852, 0.0, 0.0], [0.0, 16.553, 0.0], [0.0, 0.0, 27.555]], "elements": ["C", "C", "C", "C", "C", "C", "C", "C", "V", "V", "V", "V", "V", "V", "V", "V", "C", "C", "C", "C", "C", "C", "C", "C", "V", "V", "V", "V", "V", "V", "V", "V", "C", "C", "C", "C", "C", "C", "C", "C", "V", "V", "V", "V", "V", "V", "V", "V", "C", "C", "C", "C", "C", "C", "C", "C", "V", "V", "V", "V", "V", "V", "V", "V", "C", "C", "C", "C", "C", "C", "C", "C", "V", "V", "V", "V", "V", "V", "V", "V", "C", "C", "C", "C", "C", "C", "C", "C", "V", "V", "V", "V", "V", "V", "V", "V", "Li", "Li", "Li", "Li", "Li", "Li", "Li", "Li", "Li", "Li", "Li", "Li", "Li", "Li", "Li", "Li", "Li", "Li", "Li", "Li", "Li", "Li", "Li", "Li", "Li", "Li", "Li", "Li", "Li", "Li", "Li", "Li", "Li", "Li", "Li", "Li", "Li", "Li", "Li", "Li", "Li", "Li", "Li", "Li"], "positions_angstrom": [[0.002, 2.072, 5.5], [0.002, 6.21, 5.5], [0.002, 10.349, 5.5], [0.002, 14.487, 5.5], [2.928, 2.072, 5.5], [2.928, 6.21, 5.5], [2.928, 10.349, 5.5], [2.928, 14.487, 5.5], [0.001, 0.001, 5.727], [0.001, 4.139, 5.727], [0.001, 8.277, 5.727], [0.001, 12.416, 5.727], [2.927, 0.001, 5.727], [2.927, 4.139, 5.727], [2.927, 8.277, 5.727], [2.927, 12.416, 5.727], [1.464, 0.001, 6.979], [1.464, 4.14, 6.979], [1.464, 8.278, 6.979], [1.464, 12.416, 6.979], [4.39, 0.001, 6.979], [4.39, 4.14, 6.979], [4.39, 8.278, 6.979], [4.39, 12.416, 6.979], [1.464, 2.07, 6.954], [1.464, 6.209, 6.954], [1.464, 10.347, 6.954], [1.464, 14.485, 6.954], [4.39, 2.07, 6.954], [4.39, 6.209, 6.954], [4.39, 10.347, 6.954], [4.39, 14.485, 6.954], [0.0, 2.069, 8.469], [0.0, 6.207, 8.469], [0.0, 10.346, 8.469], [0.0, 14.484, 8.469], [2.926, 2.069, 8.469], [2.926, 6.207, 8.469], [2.926, 10.346, 8.469], [2.926, 14.484, 8.469], [0.0, 0.0, 8.469], [0.0, 4.138, 8.469], [0.0, 8.277, 8.469], [0.0, 12.415, 8.469], [2.926, 0.0, 8.469], [2.926, 4.138, 8.469], [2.926, 8.277, 8.469], [2.926, 12.415, 8.469], [1.462, -0.002, 9.915], [1.464, 4.138, 9.916], [1.464, 8.274, 9.914], [1.462, 12.414, 9.915], [4.388, -0.002, 9.914], [4.39, 4.139, 9.915], [4.39, 8.276, 9.919], [4.388, 12.412, 9.919], [1.463, 2.068, 9.92], [1.465, 6.204, 9.924], [1.464, 10.343, 9.918], [1.462, 14.481, 9.924], [4.389, 2.069, 9.919], [4.391, 6.206, 9.92], [4.39, 10.343, 9.93], [4.389, 14.479, 9.92], [-0.0, 2.068, 11.394], [0.004, 6.208, 11.411], [-0.012, 10.345, 11.405], [-0.001, 14.482, 11.409], [2.926, 2.068, 11.394], [2.927, 6.208, 11.409], [2.939, 10.345, 11.405], [2.923, 14.482, 11.41], [-0.001, -0.002, 11.415], [0.002, 4.139, 11.418], [-0.002, 8.276, 11.421], [-0.004, 12.412, 11.421], [2.925, -0.002, 11.416], [2.927, 4.138, 11.416], [2.932, 8.278, 11.421], [2.929, 12.413, 11.421], [1.458, 0.002, 12.92], [1.469, 4.132, 12.924], [1.468, 8.294, 12.933], [1.458, 12.398, 12.933], [4.384, 0.003, 12.909], [4.396, 4.133, 12.911], [4.394, 8.268, 12.91], [4.386, 12.424, 12.914], [1.462, 2.068, 12.662], [1.469, 6.214, 12.687], [1.464, 10.346, 12.646], [1.458, 14.478, 12.687], [4.388, 2.069, 12.663], [4.391, 6.207, 12.679], [4.39, 10.346, 12.708], [4.388, 14.484, 12.679], [8.783, 16.411, 14.316], [5.828, 12.514, 14.342], [8.784, 12.516, 14.335], [7.342, 18.659, 15.336], [5.825, 16.452, 14.314], [5.852, 20.856, 14.312], [4.417, 18.658, 15.362], [5.846, 24.728, 14.334], [8.811, 20.82, 14.308], [7.306, 26.895, 15.269], [8.808, 24.75, 14.335], [9.993, 13.793, 16.893], [7.193, 12.055, 17.425], [4.386, 10.367, 16.671], [9.146, 16.738, 17.313], [6.968, 14.83, 16.427], [8.637, 19.79, 17.467], [6.048, 17.63, 17.485], [7.646, 22.543, 16.316], [5.544, 20.643, 17.305], [7.452, 25.262, 17.448], [4.615, 23.546, 16.915], [8.154, 14.228, 19.617], [5.494, 12.723, 19.617], [8.686, 11.218, 19.617], [7.622, 17.238, 19.617], [4.962, 15.733, 19.617], [7.09, 20.247, 19.617], [4.43, 18.742, 19.617], [6.558, 23.257, 19.617], [9.75, 21.752, 19.617], [6.026, 26.266, 19.617], [9.218, 24.762, 19.617], [9.75, 13.475, 22.074], [7.09, 11.971, 22.074], [4.43, 10.466, 22.074], [9.218, 16.485, 22.074], [6.558, 14.98, 22.074], [8.686, 19.495, 22.074], [6.026, 17.99, 22.074], [8.154, 22.504, 22.074], [5.494, 21.0, 22.074], [7.622, 25.514, 22.074], [4.962, 24.009, 22.074]]}, "work_of_adhesion_is_capped": "The calculated work to part is larger than the metal's own work of cohesion, so the work of adhesion is the latter. The work to part is the interface's, and a margin of under about 0.1 J/m² doesn't settle which would break first.", "notes_on_the_results": {"warnings": ["The first layer's atoms have moved sideways against one another by 1.1 Å in rms, so that layer has turned or rearranged under the rest of the film, and the results are for that structure.", "The film lies on a reconstruction that, when bare, is 0.26 J/m² above the other. The work to part assumes that the face has time to rebuild as it's bared, and would be 2.93 J/m² if it hadn't. A film that is laid cold may stay on the lower reconstruction, where it takes 1.92 J/m² to part.", "The face's reconstructions come from short searches, so the film or the bare face may prefer yet another."], "why_null": "work_to_part_by_PET_MAD_J_per_m2 and given_back_as_sides_relax_J_per_m2 weren't calculated for the slabs that give the work to part."}, "run_times": ["search of a film's placings with PET-MAD (140 atoms): 94 s on 16 vCPUs (Intel Xeon).", "r²SCAN+rVV10 relaxation of a slab, 5 runs (44 to 140 atoms): 21 to 465 s each on 16 vCPUs (AMD EPYC, Intel Xeon).", "r²SCAN+rVV10 single point of a bare slab, 2 runs (96 atoms): 32 to 44 s each on 16 vCPUs (AMD EPYC, Intel Xeon).", "r²SCAN+rVV10 single point of a bare film in the DFT code, 2 runs (44 atoms): 9 to 16 s each on 16 vCPUs (AMD EPYC, Intel Xeon).", "r²SCAN+rVV10 single point of a joined cell, 2 runs (140 atoms): 31 to 112 s each on 16 vCPUs (AMD EPYC, Intel Xeon).", "search of a film's placings with PET-MAD (140 atoms): 196 s on 16 vCPUs (AMD EPYC).", "r²SCAN+rVV10 relaxation of a joined cell (140 atoms): 492 s on 16 vCPUs (AMD EPYC).", "r²SCAN+rVV10 relaxation of a bare slab, 2 runs (96 atoms): 86 to 668 s each on 16 vCPUs (Intel Xeon).", "r²SCAN+rVV10 relaxation of a bare film in the DFT code, 2 runs (44 atoms): 50 to 313 s each on 16 vCPUs (Intel Xeon)."]}